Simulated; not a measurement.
{"material": "amorphous Al₀.₈Zr₀.₂O₁.₆ on Ge₇Sn", "family": "amorphous insulators on silicon, germanium and other cubic channels", "design": {"channel": "Ge7Sn", "host": "Al", "guest": "Zr", "share": 0.2, "nitrogen": 0}, "what": "one cell of amorphous Al₀.₈Zr₀.₂O₁.₆", "formula": "Al36Zr9O72", "method": "Quenched from the melt with the learned potential PET-MAD, which also gave the vibrations, and relaxed with its cell in r²SCAN (our DFT code). The gap with vibrations is from one snapshot, so its difference from the gap at rest is noisy. A gap is at Γ. It passes over one filled level for every 20 anions, and up to as many empty ones that are spread over fewer than ten atoms. The number of empty levels that are passed over is 1 in r²SCAN, 1 in HSE06, and in dielectric-dependent PBE0 2 at rest and 0 in the snapshot. So those four gaps may not all end on the same level. With no empty level passed over in each, and the same filled ones, the gaps would be 4.13, 5.34, 7.03 and 6.78 eV. Our DFT code is version 0.2.0, and VASP is version 6.6.1, in our patched build r10. PET-MAD gives forces in two ways, as the gradient of its energy and by a quicker direct prediction, which needn't agree with it. This cell was quenched with the gradient, and the glasses in the method's own check against measurements with the direct forces. The optical permittivity is from r²SCAN in VASP.", "check_against_measurements": {"summary": "This method failed its check, against internal photoemission from one group on 12 channels and photoemission from seven groups on silicon. Between channels, a change in the insulator's conduction edge over the channel's valence edge was 0.68 eV off (root mean square), where 0.5 was allowed and predicting no change gives 0.70. A change of insulator was 0.69 eV off for electrons, against 0.64, and 0.87 for holes, against 0.92. Without silica, both were about twice as far off as predicting no change. Against internal photoemission, the conduction edges of insulators other than silica lay 0.5 eV too low on silicon, on average, and 0.5 eV too high on germanium. Barriers for holes were 0.7 eV too high on average, and Al₂O₃'s and HfO₂'s on silicon 0.9 to 2.3 eV too high. Nine of the alloy channels weren't compared, SiGe among them. The channel's gap, which the barrier for electrons subtracts, is unchecked, as are the density, the permittivity and the bonds.", "properties": {}}, "caveats": ["By our own rule, a cell is partly crystallised if its cations' strongest Bragg peak is over half a perfect crystal's. Glassy ones have 0.15 to 0.4 of it, and some lie between.", "The hybrid's gaps of these glasses can miss those of real films by about 2 eV either way. Silica's is 9.9 eV against a measured 8.9 (Afanas'ev and Stesmans, 2000)."], "quench_ps": 14.1, "partly_crystallised": false, "density_g_cm3": 3.361, "optical_permittivity_zz": 2.94, "gap_ev": {"r2scan": 4.369, "hse06": 5.517, "dielectric_dependent_pbe0": 7.489, "dielectric_dependent_pbe0_with_vibrations": 6.779}, "cations": {"Al": {"anions_around": 4.417, "median_bond_angstrom": 1.803}, "Zr": {"anions_around": 6.444, "median_bond_angstrom": 2.135}}, "largest_force_left_ev_angstrom": 0.041, "structure_from_learned_potential": {"lattice_angstrom": [[11.333, 0.0, 0.0], [0.0, 11.333, 0.0], [0.0, 0.0, 11.333]], "sites_fractional": [["O", 0.6004, 0.1345, 0.1283], ["O", 0.7875, 0.2151, 0.3215], ["O", 0.78, 0.8224, 0.4653], ["O", 0.2479, 0.5532, 0.2006], ["O", 0.6637, 0.4874, 0.9586], ["O", 0.2353, 0.799, 0.1082], ["O", 0.6321, 0.277, 0.8956], ["Al", 0.0844, 0.9092, 0.5545], ["O", 0.3186, 0.6017, 0.9984], ["O", 0.0184, 0.9487, 0.4126], ["O", 0.5244, 0.3259, 0.7146], ["O", 0.8161, 0.464, 0.2531], ["O", 0.1009, 0.6252, 0.9458], ["O", 0.2041, 0.6003, 0.4586], ["Al", 0.8638, 0.7741, 0.8643], ["O", 0.6071, 0.6467, 0.3685], ["Al", 0.7162, 0.4767, 0.1091], ["Al", 0.5667, 0.4928, 0.3573], ["O", 0.1825, 0.1321, 0.2965], ["Zr", 0.1246, 0.1422, 0.6863], ["O", 0.7647, 0.3143, 0.0948], ["Al", 0.8557, 0.3139, 0.2205], ["Zr", 0.1317, 0.4148, 0.2134], ["Al", 0.7418, 0.4216, 0.5752], ["Al", 0.3928, 0.8136, 0.1298], ["O", 0.6654, 0.9585, 0.6577], ["Al", 0.4926, 0.0716, 0.0281], ["O", 0.7228, 0.2573, 0.5868], ["O", 0.8173, 0.0522, 0.1263], ["Al", 0.0916, 0.0844, 0.4055], ["Al", 0.7967, 0.504, 0.8705], ["Al", 0.6716, 0.2657, 0.7361], ["O", 0.1769, 0.0547, 0.5366], ["O", 0.3896, 0.9492, 0.0466], ["Zr", 0.8511, 0.0375, 0.6955], ["Zr", 0.4079, 0.4937, 0.1408], ["Al", 0.6507, 0.9382, 0.821], ["O", 0.2101, 0.3578, 0.3818], ["O", 0.9442, 0.4293, 0.858], ["O", 0.2779, 0.4271, 0.8146], ["Al", 0.5595, 0.4106, 0.867], ["O", 0.9544, 0.1957, 0.714], ["Al", 0.3712, 0.5297, 0.8791], ["O", 0.7829, 0.5652, 0.5143], ["O", 0.4187, 0.2514, 0.466], ["Al", 0.2758, 0.8995, 0.7343], ["O", 0.9064, 0.8417, 0.2372], ["O", 0.9291, 0.1904, 0.9593], ["O", 0.0453, 0.5762, 0.1435], ["Al", 0.2212, 0.4538, 0.6746], ["Al", 0.0625, 0.3458, 0.4679], ["Al", 0.1208, 0.7035, 0.816], ["Al", 0.8813, 0.5121, 0.3941], ["O", 0.3973, 0.1701, 0.9597], ["O", 0.5961, 0.429, 0.4963], ["O", 0.1386, 0.2513, 0.8331], ["O", 0.9989, 0.2635, 0.1848], ["Al", 0.4727, 0.3524, 0.5691], ["O", 0.7092, 0.6532, 0.1503], ["O", 0.5726, 0.8083, 0.8143], ["Al", 0.9851, 0.2804, 0.8439], ["Al", 0.9281, 0.8095, 0.395], ["O", 0.1212, 0.3917, 0.0295], ["O", 0.3079, 0.3281, 0.1618], ["O", 0.0183, 0.9858, 0.6751], ["O", 0.6635, 0.0131, 0.3444], ["Al", 0.8361, 0.2158, 0.477], ["Al", 0.0149, 0.5017, 0.9874], ["O", 0.0191, 0.7645, 0.5195], ["O", 0.733, 0.4258, 0.7383], ["O", 0.4148, 0.4846, 0.3372], ["O", 0.1277, 0.3454, 0.6106], ["O", 0.9055, 0.6584, 0.3434], ["Zr", 0.7365, 0.1683, 0.9838], ["O", 0.9866, 0.7578, 0.7812], ["Al", 0.2952, 0.4845, 0.4334], ["O", 0.8752, 0.3763, 0.4922], ["Al", 0.7003, 0.9578, 0.4899], ["O", 0.3483, 0.4518, 0.579], ["O", 0.7519, 0.142, 0.796], ["Zr", 0.2724, 0.2865, 0.9601], ["O", 0.4619, 0.6701, 0.1436], ["O", 0.4345, 0.4118, 0.9709], ["O", 0.8056, 0.9151, 0.8297], ["Zr", 0.2124, 0.9642, 0.9865], ["O", 0.8632, 0.538, 0.0233], ["Al", 0.6143, 0.668, 0.7727], ["O", 0.5148, 0.85, 0.2327], ["O", 0.6104, 0.0262, 0.9375], ["Al", 0.7124, 0.105, 0.2341], ["O", 0.0209, 0.4478, 0.3552], ["Al", 0.0311, 0.1521, 0.075], ["O", 0.1823, 0.142, 0.0338], ["O", 0.8177, 0.0602, 0.5204], ["O", 0.4151, 0.9206, 0.6917], ["O", 0.5466, 0.8956, 0.4812], ["O", 0.2033, 0.8258, 0.6173], ["O", 0.7649, 0.6539, 0.8223], ["Al", 0.1901, 0.6473, 0.0799], ["Al", 0.6959, 0.6908, 0.4928], ["Al", 0.9067, 0.9241, 0.1081], ["Al", 0.146, 0.6874, 0.5641], ["O", 0.5054, 0.5585, 0.8059], ["Al", 0.5876, 0.7085, 0.226], ["O", 0.1653, 0.603, 0.6977], ["O", 0.0008, 0.2008, 0.4556], ["Zr", 0.335, 0.2121, 0.3173], ["O", 0.5836, 0.4595, 0.2021], ["O", 0.604, 0.7083, 0.6182], ["O", 0.4179, 0.0624, 0.2944], ["Zr", 0.8859, 0.6692, 0.1643], ["Al", 0.5371, 0.8562, 0.6353], ["O", 0.8839, 0.7955, 0.0202], ["O", 0.2162, 0.0305, 0.8048], ["Al", 0.5161, 0.9597, 0.3425], ["O", 0.2239, 0.8171, 0.8602], ["O", 0.0407, 0.9886, 0.0643]]}, "structure_after_r2scan": {"lattice_angstrom": [[11.529, 0.003, -0.063], [0.003, 11.264, -0.064], [-0.063, -0.064, 11.201]], "sites_fractional": [["O", 0.6004, 0.1368, 0.1274], ["O", 0.7892, 0.2136, 0.3194], ["O", 0.7785, 0.8234, 0.4669], ["O", 0.2479, 0.5547, 0.2017], ["O", 0.6663, 0.4871, 0.959], ["O", 0.2408, 0.8013, 0.1097], ["O", 0.6309, 0.2745, 0.8956], ["Al", 0.0831, 0.9085, 0.5547], ["O", 0.3165, 0.5987, 0.9987], ["O", 0.0148, 0.9487, 0.4138], ["O", 0.5256, 0.3262, 0.714], ["O", 0.8171, 0.4633, 0.2529], ["O", 0.1019, 0.6247, 0.9471], ["O", 0.2092, 0.6045, 0.4552], ["Al", 0.8647, 0.7725, 0.8629], ["O", 0.6066, 0.6485, 0.3672], ["Al", 0.7146, 0.4767, 0.112], ["Al", 0.5648, 0.4949, 0.3584], ["O", 0.1809, 0.1298, 0.2973], ["Zr", 0.1236, 0.1402, 0.6889], ["O", 0.7659, 0.3147, 0.0936], ["Al", 0.8571, 0.3128, 0.2201], ["Zr", 0.1293, 0.4198, 0.2147], ["Al", 0.7396, 0.4206, 0.5738], ["Al", 0.3964, 0.8149, 0.1265], ["O", 0.6644, 0.9594, 0.6579], ["Al", 0.4946, 0.0733, 0.0245], ["O", 0.7206, 0.256, 0.5837], ["O", 0.8124, 0.0488, 0.1253], ["Al", 0.089, 0.0831, 0.4047], ["Al", 0.7965, 0.5033, 0.8708], ["Al", 0.6712, 0.2648, 0.7347], ["O", 0.1743, 0.0536, 0.5368], ["O", 0.3923, 0.9491, 0.0408], ["Zr", 0.8542, 0.0375, 0.6963], ["Zr", 0.4067, 0.4945, 0.1422], ["Al", 0.6553, 0.9373, 0.8203], ["O", 0.2098, 0.3593, 0.3807], ["O", 0.943, 0.4296, 0.8568], ["O", 0.2808, 0.4246, 0.8153], ["Al", 0.5607, 0.4096, 0.869], ["O", 0.9557, 0.1952, 0.7138], ["Al", 0.3743, 0.5289, 0.8789], ["O", 0.7804, 0.5653, 0.5148], ["O", 0.4185, 0.2522, 0.4628], ["Al", 0.2765, 0.8969, 0.7348], ["O", 0.9039, 0.8426, 0.2386], ["O", 0.9311, 0.1893, 0.9609], ["O", 0.0453, 0.5788, 0.1467], ["Al", 0.2222, 0.4522, 0.6751], ["Al", 0.066, 0.3439, 0.4668], ["Al", 0.1193, 0.7024, 0.8162], ["Al", 0.8803, 0.5118, 0.397], ["O", 0.3961, 0.1709, 0.9594], ["O", 0.5936, 0.4304, 0.4974], ["O", 0.1367, 0.2515, 0.836], ["O", 0.9994, 0.2647, 0.1876], ["Al", 0.4722, 0.3537, 0.5689], ["O", 0.7101, 0.6521, 0.1495], ["O", 0.5752, 0.8094, 0.8146], ["Al", 0.9854, 0.2807, 0.846], ["Al", 0.9246, 0.8101, 0.397], ["O", 0.1169, 0.3914, 0.0306], ["O", 0.3059, 0.3289, 0.1598], ["O", 0.0186, 0.9843, 0.6777], ["O", 0.6597, 0.0174, 0.3462], ["Al", 0.8365, 0.2155, 0.4768], ["Al", 0.0139, 0.5034, 0.9877], ["O", 0.0191, 0.7628, 0.5187], ["O", 0.7329, 0.4246, 0.7381], ["O", 0.415, 0.4867, 0.3382], ["O", 0.1297, 0.3432, 0.6107], ["O", 0.9018, 0.6584, 0.3451], ["Zr", 0.7385, 0.1681, 0.9828], ["O", 0.9858, 0.7539, 0.7813], ["Al", 0.2963, 0.4861, 0.4326], ["O", 0.8706, 0.3756, 0.4918], ["Al", 0.6983, 0.9593, 0.4911], ["O", 0.3473, 0.4512, 0.5798], ["O", 0.7564, 0.1444, 0.7956], ["Zr", 0.2727, 0.2869, 0.9624], ["O", 0.4644, 0.6703, 0.1399], ["O", 0.4378, 0.4129, 0.9723], ["O", 0.8077, 0.9152, 0.8302], ["Zr", 0.2146, 0.9649, 0.9891], ["O", 0.8648, 0.5392, 0.0228], ["Al", 0.615, 0.6673, 0.7734], ["O", 0.519, 0.8522, 0.228], ["O", 0.6111, 0.0286, 0.9339], ["Al", 0.7102, 0.1047, 0.2334], ["O", 0.0207, 0.4507, 0.3608], ["Al", 0.0348, 0.1534, 0.0763], ["O", 0.1833, 0.1419, 0.036], ["O", 0.8178, 0.0597, 0.5213], ["O", 0.4126, 0.914, 0.6887], ["O", 0.5469, 0.8958, 0.4802], ["O", 0.2009, 0.8255, 0.6167], ["O", 0.7645, 0.6541, 0.8219], ["Al", 0.192, 0.6489, 0.0809], ["Al", 0.6957, 0.6917, 0.4929], ["Al", 0.9077, 0.9253, 0.1089], ["Al", 0.1454, 0.6866, 0.5618], ["O", 0.5064, 0.5591, 0.8075], ["Al", 0.5896, 0.7092, 0.2227], ["O", 0.1636, 0.601, 0.6963], ["O", 0.9997, 0.2011, 0.4542], ["Zr", 0.3317, 0.2099, 0.3149], ["O", 0.5824, 0.4602, 0.2026], ["O", 0.6038, 0.7075, 0.6175], ["O", 0.4148, 0.06, 0.2909], ["Zr", 0.885, 0.6693, 0.1646], ["Al", 0.5365, 0.8556, 0.6352], ["O", 0.8857, 0.7949, 0.02], ["O", 0.2186, 0.0294, 0.806], ["Al", 0.5157, 0.9614, 0.3415], ["O", 0.2227, 0.8152, 0.86], ["O", 0.0404, 0.9898, 0.0682]]}, "run_times": ["r²SCAN and HSE06 on the channel's crystal in our DFT code (8 atoms): 55 s on 16 vCPUs (Intel Xeon).", "melt and quench of the insulator on the channel with PET-MAD, 10 runs (260 atoms): 1,237 to 2,279 s each on 16 vCPUs (AMD EPYC).", "r²SCAN relaxation of the stack in our DFT code, 10 runs (260 atoms): 225 to 798 s each on 16 vCPUs (AMD EPYC, Intel Xeon).", "melt, quench and vibrations of the glass with PET-MAD, on its energy's gradient, 6 runs (117 atoms): 4,792 to 5,523 s each on 4 vCPUs (AMD EPYC).", "r²SCAN relaxation of the glass in our DFT code, 6 runs (117 atoms): 91 to 323 s each on 16 vCPUs (AMD EPYC, Intel Xeon).", "levels of the glass in our DFT code, once with HSE06 and twice with dielectric-dependent PBE0, 6 runs (117 atoms): 148 to 467 s each on 16 vCPUs (AMD EPYC, Intel Xeon)."]}